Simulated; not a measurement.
{"guest": "As", "face": "hexagonal MoSi₂(10-11)", "about": "As in place of Si, from the face inwards. That bears on whether it gathers at the face of a growing film of MoSi2, or is buried in it. The face was cut from the crystal with a = 4.61, c = 6.60 Å, with Si outermost.", "method": "Plane-wave PAW DFT in VASP 6.6.1, with its usual datasets at 450 eV. rev-vdW-DF2 made the structures, from the proposals of the learned potential PET-MAD. RPBE, BEEF-vdW and r²SCAN+rVV10 are single points on those, with all lengths scaled to each one's own lattice. The face is an ideal one, in a small cell with no other defect, and energies are electronic unless they say otherwise. The slab is Mo18Si40, 10.2 Å thick with its lowest 18 atoms held, in a cell of 0.71 nm² by 23.8 Å. Its k-mesh is 3×3 for structures and 4×4 shifted for energies, which are extrapolated from a Gaussian smearing of 0.2 eV, and have a dipole correction. The slab's runs have no spin, and each state was tested for a magnet from one start in rev-vdW-DF2. Against rev-vdW-DF2's, lengths are +0.5% in RPBE, +0.0% in BEEF-vdW, -0.5% in r²SCAN+rVV10. The guest is counted from AsH3 less 3/2 H2, in the gas, and the atom that it replaces from solid Si, which needn't be in equilibrium with this compound.", "search": "One Si atom was replaced in each of 4 of its planes. At each site, PET-MAD relaxed 32 starts up to 1.5 Å off the site, and DFT the lowest one or two that stayed within 2.4 Å of it and left the other atoms on theirs. Any structure in which whole planes of the film had slid was set aside, even if lower, since these values are for the unfaulted film. The guest may be lower between the atoms, on top of the face, or where a neighbour has filled the site, none of which is sought here, and nor is any barrier.", "known_errors": ["Our check against measurements, mostly quoted ones, had only lone atoms in pure metals, with no halogen and only two on a lattice site. It added the interstitials' zero-point energies. For the deepest H's energy against the enthalpy of solution in the bulk, in 14 cases (H), rev-vdW-DF2 was off by a mean 0.11 eV (24% of their mean size), and by 21% in the changes between them, which met our mark. The first figure is 42% in RPBE, 52% in BEEF-vdW and 23% in r²SCAN+rVV10. For the face's state against the deepest, beside the enthalpy of segregation, in 15 cases (C, S, Si and H), rev-vdW-DF2 was off by a mean 0.29 eV (23% of their mean size), and by 56% in the changes between them, which missed our mark. The first figure is 25% in RPBE, 25% in BEEF-vdW and 30% in r²SCAN+rVV10. Those on a lattice site were off by 0.70 eV (50%) and 0.75 eV (79%), against measurements that we had marked beforehand as weak.", "In random samples, the differences between a case's states and tops moved by a mean 0.01 eV (1% of their mean size) and at most 0.10 eV, in 174 cases, with two more k-points each way in rev-vdW-DF2. Lone atoms' formation energies then moved by a mean 0.01 eV (1% of their mean size) and at most 0.14 eV, in 171 cases. The Bader charges' grid wasn't tested.", "Our DFT code, a second code with its own datasets, differed on the energies between states and tops by a mean 0.02 eV (1% of their mean size) and at most 0.14 eV, in 122 cases, and in r²SCAN+rVV10 by a mean 0.02 eV (1% of their mean size) and at most 0.15 eV, in 122 cases. It didn't repeat the formation energies.", "On lattice sites, a larger slab moved those differences in rev-vdW-DF2 by a mean 0.11 eV (13% of their mean size) and at most 0.53 eV, in 18 cases, and the formation energies by a mean 0.09 eV (5% of their mean size) and at most 0.59 eV, in 20 cases.", "Between the atoms, a larger slab moved those differences in rev-vdW-DF2 by a mean 0.08 eV (4% of their mean size) and at most 0.37 eV, in 9 cases, and the formation energies by a mean 0.05 eV (4% of their mean size) and at most 0.20 eV, in 9 cases.", "With three times the starts, on the same potential, 1 of 119 states and 1 of 15 tops were new or over 0.05 eV lower."], "sites": [{"site_under_the_outermost_atoms_Å": 0.0, "the_guest_lies": "in the site", "formation_energy_eV": {"rev-vdW-DF2": -1.51, "RPBE": -1.07, "BEEF-vdW": -1.44, "r²SCAN+rVV10": -1.43, "range": "0.44 eV, 32% of their mean size", "signs": "agree"}, "energy_over_that_at_4.5_Å_eV": {"rev-vdW-DF2": -1.56, "RPBE": -1.67, "BEEF-vdW": -1.72, "r²SCAN+rVV10": -1.72, "range": "0.16 eV, 10% of their mean size", "signs": "agree"}, "in_rev-vdW-DF2": {"move_off_the_site_Å": 0.13, "height_over_the_clean_face's_outermost_atoms_Å": 0.11, "nearest_neighbours_Å": {"Si": [2.44, 2.79], "Mo": [2.68, 2.69, 2.83]}, "bader_charge_e": -0.41, "largest_move_of_a_film_atom_Å": 0.09, "it_and_its_neighbours_Å": "As 0.00 0.00 0.11; Si -2.38 -0.46 -0.06; Mo 1.32 -1.92 -1.21; Mo -1.06 -0.23 -2.34; Si 1.39 0.50 -2.25; Mo 0.01 2.50 -1.21"}}, {"site_under_the_outermost_atoms_Å": 0.6, "the_guest_lies": "in the site", "formation_energy_eV": {"rev-vdW-DF2": -1.21, "RPBE": -0.74, "BEEF-vdW": -1.1, "r²SCAN+rVV10": -1.07, "range": "0.47 eV, 46% of their mean size", "signs": "agree"}, "energy_over_that_at_4.5_Å_eV": {"rev-vdW-DF2": -1.26, "RPBE": -1.34, "BEEF-vdW": -1.38, "r²SCAN+rVV10": -1.36, "range": "0.12 eV, 9% of their mean size", "signs": "agree"}, "in_rev-vdW-DF2": {"move_off_the_site_Å": 0.24, "height_over_the_clean_face's_outermost_atoms_Å": -0.34, "nearest_neighbours_Å": {"Mo": [2.63, 2.77, 2.81], "Si": [2.64, 2.68, 2.77, 3.11]}, "bader_charge_e": -0.35, "largest_move_of_a_film_atom_Å": 0.04, "it_and_its_neighbours_Å": "As 0.00 0.00 -0.34; Mo -1.80 -1.70 -1.22; Si -1.72 0.70 -2.21; Si 2.65 -0.27 0.00; Mo 1.40 -1.97 -1.68; Si 1.37 0.48 -2.69; Mo 0.07 2.47 -1.69; Si -3.08 0.26 -0.03"}}, {"site_under_the_outermost_atoms_Å": 2.7, "the_guest_lies": "in the site", "formation_energy_eV": {"rev-vdW-DF2": -0.08, "RPBE": 0.48, "BEEF-vdW": 0.16, "r²SCAN+rVV10": 0.17, "range": "0.56 eV, 252% of their mean size", "signs": "differ"}, "energy_over_that_at_4.5_Å_eV": {"rev-vdW-DF2": -0.12, "RPBE": -0.12, "BEEF-vdW": -0.12, "r²SCAN+rVV10": -0.12, "range": "0.00 eV, 0% of their mean size", "signs": "agree"}, "in_rev-vdW-DF2": {"move_off_the_site_Å": 0.08, "height_over_the_clean_face's_outermost_atoms_Å": -2.65, "nearest_neighbours_Å": {"Mo": [2.53, 2.56, 2.64, 2.66, 2.89], "Si": [2.65, 2.66, 2.77, 2.77, 2.86, 3.02]}, "bader_charge_e": -0.47, "largest_move_of_a_film_atom_Å": 0.25, "it_and_its_neighbours_Å": "As 0.00 0.00 -2.65; Mo 2.46 -0.53 -2.38; Mo -1.31 1.96 -1.66; Mo -1.72 0.63 -4.55; Si -1.81 -1.79 -3.36; Mo 0.02 -2.47 -1.65; Si -1.44 -0.47 -0.46; Si 0.06 2.39 -4.04; Si 1.19 1.63 -0.75; Si 1.39 -2.08 -4.03; Mo 1.40 0.37 -5.16; Si 1.24 -0.73 0.01"}}, {"site_under_the_outermost_atoms_Å": 4.5, "the_guest_lies": "in the site", "formation_energy_eV": {"rev-vdW-DF2": 0.04, "RPBE": 0.6, "BEEF-vdW": 0.28, "r²SCAN+rVV10": 0.29, "range": "0.56 eV, 185% of their mean size", "signs": "agree"}, "in_rev-vdW-DF2": {"move_off_the_site_Å": 0.02, "height_over_the_clean_face's_outermost_atoms_Å": -4.51, "nearest_neighbours_Å": {"Mo": [2.58, 2.6, 2.61, 2.65, 2.7], "Si": [2.64, 2.66, 2.69, 2.77, 2.8, 3.13]}, "bader_charge_e": -0.48, "largest_move_of_a_film_atom_Å": 0.13, "it_and_its_neighbours_Å": "As 0.00 0.00 -4.51; Mo 2.46 0.76 -4.56; Mo -1.40 -0.38 -2.36; Mo -2.48 0.51 -5.13; Si -1.17 -1.56 -6.29; Mo 1.33 -1.98 -5.66; Si -0.07 -2.41 -3.38; Si 1.10 0.37 -2.09; Mo 0.00 2.44 -5.67; Si -1.41 2.10 -3.39; Si 1.36 0.49 -6.91; Si 2.42 -1.60 -3.34"}}], "run_times": ["rev-vdW-DF2 single points on a crystal at several volumes in VASP, 2 runs (2 to 9 atoms): 395 to 502 s each on 16 vCPUs (AMD EPYC, Intel Xeon).", "RPBE single points on a crystal at several volumes in VASP, 2 runs (2 to 9 atoms): 23 to 166 s each on 16 vCPUs (AMD EPYC, Intel Xeon).", "BEEF-vdW single points on a crystal at several volumes in VASP, 2 runs (2 to 9 atoms): 395 to 733 s each on 16 vCPUs (AMD EPYC).", "r²SCAN+rVV10 single points on a crystal at several volumes in VASP, 2 runs (2 to 9 atoms): 367 to 584 s each on 16 vCPUs (AMD EPYC).", "a search with the learned potential PET-MAD, 5 runs (58 atoms): 38 to 66 s each on 16 vCPUs (AMD EPYC, Intel Xeon).", "rev-vdW-DF2 relaxation of a slab in VASP, with the learned potential PET-MAD choosing the steps, 6 runs (58 atoms): 385 to 800 s each on 16 vCPUs (AMD EPYC, Intel Xeon).", "rev-vdW-DF2 single point on a slab in VASP, with Bader's charges by critic2, 5 runs (58 atoms): 406 to 552 s each on 16 vCPUs (AMD EPYC).", "RPBE, BEEF-vdW and r²SCAN+rVV10 single points on a slab in VASP, 5 runs (58 atoms): 1,560 to 3,574 s each on 16 vCPUs (AMD EPYC, Intel Xeon).", "rev-vdW-DF2 test for spin in VASP, 5 runs (58 atoms): 838 to 1,560 s each on 16 vCPUs (AMD EPYC).", "rev-vdW-DF2 relaxation of a molecule, and its single points in four functionals, in VASP, 2 runs (2 to 4 atoms): 132 to 254 s each on 16 vCPUs (AMD EPYC)."]}